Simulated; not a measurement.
{"formula": "KMnAlF6", "space_group": "Pnma", "property": "magnetic ground state among collinear orders", "method": {"name": "r²SCAN+U (U = 1.7 eV on Mn)", "program": "dft", "known_error": "On oxides and halides with a U in our tests, it told rightly whether a magnet has a net moment or is an antiferromagnet in 158 of 184, missed measured ordered moments by 0.3 μB on average, and gave an order to 10 of 11 that really have none. Its competing phases and elements may have used any of our builds. Put on one zero, their energies agreed within 0.13 meV per atom in nine of ten, but about one magnetic run in fifty ended in another state."}, "notes": ["The moments are spins alone, and a site's is that within a sphere whose radius is about 0.4 of its atom's shortest bond.", "In our tests on five chlorides and bromides, the gap in r²SCAN with a U was up to 1.5 eV too narrow. We have tested no fluoride, whose gap may be several eV too narrow."], "caution": "Some of these results are doubtful; see the notes after them.", "values": {"magnetic_order": "antiferromagnetic", "kind_of_order_is_decided_in_this_method": true, "net_moment_μB_per_formula_unit": 0.0, "site_moments_μB": {"Mn": [4.17, -4.17]}, "list_of_orders": [{"order": "the ground state's order (spins opposed in all of the Mn–Mn pairs at 3.53 Å, none at 6.06 Å and all at 6.38 Å)", "energy_meV_per_magnetic_atom": -9.0}, {"order": "spins opposed in all of the Mn–Mn pairs at 3.53 Å, half at 6.06 Å and half at 6.38 Å", "energy_meV_per_magnetic_atom": -9.0}, {"order": "spins opposed in all of the Mn–Mn pairs at 3.53 Å, all at 6.06 Å and none at 6.38 Å", "energy_meV_per_magnetic_atom": -9.0}, {"order": "spins opposed in half of the Mn–Mn pairs at 3.53 Å, half at 6.06 Å and half at 6.38 Å", "energy_meV_per_magnetic_atom": -4.5}, {"order": "parallel spins", "energy_meV_per_magnetic_atom": 0}]}, "structure": {"cell": {"a": 7.043, "b": 7.047, "c": 9.719}, "sites": [["K", "4c", -0.0257, 0.25, 0.3798], ["Mn", "4c", 0.3079, 0.25, 0.7648], ["Al", "4a", 0, 0, 0], ["F", "4c", 0.0714, 0.25, 0.6459], ["F", "4c", 0.4359, 0.25, 0.4998], ["F", "8d", 0.1039, 0.0198, 0.1684], ["F", "8d", 0.2268, 0.0531, 0.9246]], "relaxed_in": "r²SCAN+U (U = 1.7 eV on Mn)", "starting_structure": "a guess, made by putting other elements into another crystal's structure, and relaxing or resizing it with learned potentials"}, "ground_state": {"method": "r²SCAN+U", "program": "dft", "energy_above_hull_meV_per_atom": 0}, "notes_on_the_results": {"notes": ["By their coarse meshes of k-points, the list's energies can be several meV off.", "Spins are opposed in all of the Mn–Mn pairs at 3.53 Å. The spins form alternating (111) layers, 2.1 to 2.3 Å apart.", "This is the lowest state found from ten collinear starts. The list's distances and energies, per Mn, are from rougher runs with fewer k-points, on the structure relaxed from parallel spins. With the full k-points, and relaxed only where that promised a gain, this state lies 9.0 meV per Mn below parallel spins. Relaxing this order promised next to no gain, so its structure is the one to which the parallel start relaxed. The list leaves out further states, from −4.5 up."]}}